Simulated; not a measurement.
{"material": "amorphous Hf₇₁Si₂₃La₆ oxide", "family": "amorphous high-κ oxides", "design": {"base": "Hf", "second": "Si", "second_percent": 23, "third": "La", "third_percent": 6, "fourth": null, "fourth_percent": 0, "nitrogen": 0}, "nominal_atomic_percent": {"Hf": 23.91, "La": 2.02, "O": 66.33, "Si": 7.74}, "method": "One cell of this glass, which learned potentials quenched from the melt and DFT then relaxed. One cell's values scatter about the glass's. Springs kept the hot anions from pairing. So fast a quench leaves more disorder than a real glass has, and the composition may really crystallise or unmix. VASP then calculated the cells in r²SCAN+rVV10 at one k-point, without spin. A cell counts as relaxed if no force is over 0.15 eV/Å. A learned potential proposes how the ions follow a strain or a field, and directions in which it slides are pinned. That can leave one cell's modulus a fifth too high. The moduli are Voigt's averages, an upper bound. Neighbours are counted within 1.32 times the cation's usual distance to its three nearest anions, and their means are over the cations. The mean bond length averages each kind of bond's median. The formation energy is from the elements' crystals and molecules, whose runs had their own cutoff and k-meshes, with no correction. The electrons' responses are plain r²SCAN's. The spectrum is of independent electrons on a finer mesh, with the empty bands raised by HSE06's shift. Tauc's line is fitted where α is 30,000 to 200,000 per cm, and no gap is given where it ends well below the cells' lowest transitions. The index is at 633 nm, from ε∞ in a finite field, with that spectrum's dispersion.", "check_against_measurements": {"summary": "Against measurements on dense films and bulk glasses of oxides and oxynitrides, this method's mean error, and its root-mean-square error in a change, were: density 1% low and 5% (45 cases); Young's modulus 18% low and 21% (29 cases); index 1% high and 3% (34 cases); dielectric constant κ 3% low and 37% (76 cases); Tauc gap 13% low and 23% (31 cases, and 1 with no value). Over amorphous materials of all sorts, they were 1% high and 2% for 50 bond lengths, and 1% high and 13% for 53 coordination numbers. No formation energy or thermal conductivity was compared.", "properties": {"density": {"bar": "met", "least_change_taken_as_resolved": "12%"}, "Young's modulus": {"bar": "missed, with an error in a change of 21% (23% among films), against a bar of 11% and 64% for predicting no change", "least_change_taken_as_resolved": "26%"}, "refractive index": {"bar": "missed, with an error in a change of 4.1% among films, against a bar of 3.5% and 19% for predicting no change", "least_change_taken_as_resolved": "7%"}, "dielectric constant κ": {"bar": "missed, with an error in a change of 37% (45% among films), against a bar of 15% and 90% for predicting no change", "least_change_taken_as_resolved": "57%"}, "Tauc gap": {"bar": "missed, with an error in a change of 23%, against a bar of 9% and 39% for predicting no change", "least_change_taken_as_resolved": "26%"}, "mean bond length": {"bar": "missed, with an error in a change of 2.7% among films, against a bar of 2% and 22% for predicting no change", "least_change_taken_as_resolved": "4%"}, "mean coordination number": {"bar": "missed, with an error in a change of 13% (15% among films), against a bar of 10% and 69% for predicting no change", "least_change_taken_as_resolved": "17%"}}}, "atoms_in_the_cell": {"Hf": 24, "La": 2, "O": 67, "Si": 8}, "density_g_per_cm3": 7.652, "youngs_modulus_gpa": 135.522, "mean_coordination": 5.735, "mean_bond_length_angstrom": 2.055, "formation_energy_ev_per_atom": -3.547, "bulk_modulus_gpa": 93.004, "shear_modulus_gpa": 53.901, "failures": [], "structure_from_the_learned_potential": {"cubic_cell_side_angstrom": 10.912, "positions_angstrom": {"Hf": [[3.169, 1.426, 0.6], [3.015, 6.408, 3.018], [8.138, 8.277, 2.269], [7.588, 1.651, 9.038], [2.168, 5.315, 6.412], [7.239, 5.015, 0.47], [1.496, 3.75, 9.819], [8.797, 3.855, 3.359], [5.061, 10.389, 8.966], [0.523, 2.176, 5.427], [6.824, 4.678, 8.205], [8.649, 0.527, 1.206], [6.142, 10.493, 3.704], [7.207, 8.192, 10.105], [0.252, 2.425, 1.782], [10.738, 0.484, 9.286], [0.418, 8.106, 9.624], [3.898, 2.488, 7.891], [6.422, 2.065, 5.846], [3.708, 9.098, 0.943], [3.403, 2.853, 3.995], [2.758, 10.159, 4.004], [8.554, 9.352, 7.269], [0.657, 9.507, 1.613]], "La": [[10.891, 7.318, 4.449], [5.333, 7.908, 5.788]], "O": [[2.018, 3.681, 5.252], [3.727, 4.576, 3.203], [10.706, 4.357, 8.874], [9.67, 9.398, 5.537], [0.819, 6.021, 2.409], [4.559, 10.069, 4.922], [0.926, 1.807, 10.524], [9.175, 1.326, 10.338], [1.044, 9.86, 8.425], [2.191, 1.171, 4.436], [10.008, 1.003, 4.78], [10.642, 6.667, 10.85], [5.065, 3.981, 8.358], [1.988, 6.491, 4.802], [3.758, 6.425, 6.975], [5.412, 8.835, 10.562], [3.333, 0.38, 7.825], [9.365, 8.354, 8.745], [4.079, 8.761, 8.013], [9.023, 0.306, 8.059], [3.207, 2.483, 9.822], [2.291, 3.876, 7.898], [4.457, 7.189, 4.007], [8.786, 5.732, 4.561], [3.72, 10.674, 10.473], [0.441, 9.849, 3.732], [5.307, 4.981, 0.343], [6.519, 5.537, 6.283], [7.239, 7.03, 1.006], [0.243, 4.136, 0.641], [2.28, 10.743, 1.694], [10.297, 3.362, 6.484], [4.842, 2.246, 1.195], [5.708, 1.217, 7.888], [6.896, 3.717, 2.14], [7.673, 3.034, 4.667], [10.622, 0.459, 1.738], [8.059, 9.455, 0.666], [7.206, 6.218, 9.539], [10.752, 3.284, 3.609], [2.629, 5.041, 10.774], [6.777, 8.622, 3.674], [8.7, 10.278, 3.147], [0.25, 5.836, 6.651], [6.555, 0.429, 10.125], [7.497, 2.919, 7.375], [6.896, 0.949, 2.16], [4.573, 10.133, 2.417], [2.061, 9.748, 5.916], [6.782, 9.216, 8.282], [1.84, 7.166, 8.515], [10.633, 9.887, 10.602], [10.089, 8.095, 2.332], [7.502, 3.578, 9.926], [1.814, 8.555, 0.15], [9.084, 2.44, 1.886], [4.273, 6.625, 9.509], [2.253, 2.482, 2.133], [9.14, 5.293, 1.724], [0.939, 1.07, 7.2], [7.917, 7.661, 6.191], [2.312, 8.503, 2.764], [3.85, 6.98, 1.157], [6.979, 0.217, 5.459], [5.34, 1.977, 3.73], [4.428, 2.698, 5.907], [8.772, 5.381, 7.279]], "Si": [[10.712, 5.644, 1.202], [3.444, 7.313, 8.32], [1.943, 10.629, 7.257], [6.02, 2.334, 2.257], [10.254, 4.678, 7.381], [4.012, 5.841, 10.895], [8.012, 6.07, 5.957], [9.906, 10.419, 4.288]]}}, "structure_relaxed_by_dft": {"cubic_cell_side_angstrom": 10.833, "positions_angstrom": {"Hf": [[3.095, 1.434, 0.635], [2.966, 6.341, 2.973], [8.077, 8.129, 2.289], [7.64, 1.697, 8.977], [2.148, 5.278, 6.397], [7.21, 4.974, 0.471], [1.476, 3.745, 9.771], [8.716, 3.812, 3.347], [5.017, 10.277, 8.919], [0.516, 2.155, 5.35], [6.747, 4.67, 8.119], [8.431, 0.508, 1.016], [6.153, 10.406, 3.692], [7.234, 8.131, 9.994], [0.161, 2.341, 1.712], [10.733, 0.494, 9.164], [0.396, 8.035, 9.498], [3.864, 2.469, 7.883], [6.37, 1.985, 5.829], [3.686, 9.018, 0.922], [3.372, 2.824, 3.966], [2.78, 10.057, 3.924], [8.43, 9.383, 7.139], [0.607, 9.42, 1.56]], "La": [[0.031, 7.336, 4.458], [5.279, 7.894, 5.751]], "O": [[1.998, 3.656, 5.198], [3.78, 4.549, 3.194], [10.599, 4.35, 8.829], [9.616, 9.342, 5.478], [0.847, 5.961, 2.386], [4.566, 10.099, 4.926], [0.998, 1.767, 10.481], [9.268, 1.462, 10.223], [1.077, 9.726, 8.32], [2.18, 1.129, 4.423], [9.878, 1.018, 4.721], [10.543, 6.64, 10.773], [4.983, 4.005, 8.313], [1.984, 6.401, 4.775], [3.775, 6.358, 6.917], [5.413, 8.82, 10.473], [3.337, 0.349, 7.759], [9.226, 8.343, 8.66], [4.011, 8.711, 7.973], [9.009, 0.347, 7.984], [3.212, 2.526, 9.8], [2.232, 3.8, 7.836], [4.292, 7.315, 3.974], [8.7, 5.735, 4.484], [3.733, 10.641, 10.431], [0.42, 9.819, 3.662], [5.28, 4.878, 0.314], [6.433, 5.515, 6.195], [7.141, 6.967, 0.973], [0.209, 4.1, 0.626], [2.256, 10.648, 1.7], [10.217, 3.322, 6.447], [4.742, 2.254, 1.301], [5.7, 1.217, 8.01], [6.823, 3.724, 2.173], [7.602, 2.962, 4.652], [10.442, 0.396, 1.65], [8.084, 9.294, 0.67], [7.183, 6.177, 9.449], [10.655, 3.232, 3.564], [2.589, 5.055, 10.72], [6.705, 8.506, 3.681], [8.55, 10.17, 3.115], [0.226, 5.81, 6.595], [6.825, 0.47, 10.276], [7.421, 2.913, 7.3], [6.821, 0.949, 2.177], [4.545, 10.019, 2.438], [2.075, 9.583, 5.833], [6.695, 9.196, 8.208], [1.824, 7.021, 8.412], [10.566, 9.805, 10.446], [10.031, 8.003, 2.33], [7.486, 3.585, 9.827], [1.823, 8.495, 0.077], [8.95, 2.417, 1.842], [4.278, 6.597, 9.451], [2.164, 2.465, 2.165], [9.063, 5.282, 1.735], [0.953, 1.019, 7.123], [7.83, 7.642, 6.154], [2.224, 8.41, 2.699], [3.888, 6.929, 1.162], [7.008, 0.099, 5.55], [5.317, 1.922, 3.781], [4.394, 2.652, 5.913], [8.682, 5.354, 7.199]], "Si": [[10.63, 5.608, 1.2], [3.425, 7.235, 8.257], [1.966, 10.495, 7.158], [5.965, 2.338, 2.306], [10.158, 4.651, 7.326], [4.014, 5.787, 10.823], [7.928, 6.056, 5.883], [9.792, 10.361, 4.204]]}}, "run_times": ["melt and quench on the learned potential PET-MAD-S 1.6 (with VASP's single points, to correct its pressure), 6 runs (98 to 101 atoms): 6,379 to 7,712 s each on 4 vCPUs (AMD EPYC).", "r²SCAN+rVV10 relaxation in VASP, 6 runs (98 to 101 atoms): 505 to 2,772 s each on 16 vCPUs (AMD EPYC, Intel Xeon).", "r²SCAN response to a field in VASP, 4 runs (98 to 101 atoms): 1,038 to 2,305 s each on 16 vCPUs (AMD EPYC, Intel Xeon).", "r²SCAN+rVV10 force constants in VASP, 4 runs (98 to 101 atoms): 791 to 1,494 s each on 16 vCPUs (AMD EPYC).", "r²SCAN+rVV10 elastic constants in VASP, 6 runs (98 to 101 atoms): 761 to 1,760 s each on 16 vCPUs (AMD EPYC, Intel Xeon).", "HSE06 levels in VASP, 4 runs (98 to 101 atoms): 190 to 408 s each on 16 vCPUs (AMD EPYC, Intel Xeon).", "r²SCAN optical spectrum in VASP, 4 runs (98 to 101 atoms): 795 to 1,044 s each on 16 vCPUs (AMD EPYC, Intel Xeon)."]}